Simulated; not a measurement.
{"formula": "Sc3Ag2In", "space_group": "P4/mmm", "property": "optical response and colour of a metal", "method": {"name": "r²SCAN", "program": "dft", "known_error": "In our tests on 21 metals, its reflectance near 633 nm missed the measured one by 4 percentage points in the median, but by 19 to 28 in copper, TiN and AuAl₂, and in an earlier test by 38 in VN."}, "notes": ["The spectrum is that of independent particles, without local fields or spin–orbit coupling. The free electrons' damping isn't calculated, but taken as 0.1 eV. The transitions between bands are smeared by 0.1 eV, and their lifetimes, which would smooth peaks and dips, are left out.", "A reflectance is a flat surface's at normal incidence, and the colour is that of its mirror reflection in daylight. They and ε are means over polarisations. The film is free-standing and has that mean ε, and the sunlight is AM1.5G. The sphere is far smaller than the wavelength, and a value for a range is a mean over photon energy.", "r²SCAN puts the filled d bands of Ag too high, so any transitions from them begin too low, in a true metal by some tenths of an eV.", "The lowest plasmon is taken as the first energy at which ε₁ rises through zero with an ε₂ under 2, or under 5 if that zero is sharp. The strongest peak of energy loss can lie far higher. Over 8 eV ε₁ often grazes zero, so the plasmon can be many eV wide, and another zero could have counted. Its energy hasn't been tested against measurement."], "values": {"unscreened_plasma_energy_of_free_electrons_eV": 4.07, "least_unscreened_plasma_energy_over_polarisations_eV": 3.55, "polarisation_of_plasmon_and_onset": "across c", "lowest_plasmon_eV": 11.81, "interband_onset_eV": null, "reflectance_percent": {"450 nm": 40, "550 nm": 45, "633 nm": 50, "650 nm": 51}, "permittivity_at_633_nm": {"ε1": -1.6, "ε2": 13}, "interband_ε2": {"0.5 eV": 47, "0.75 eV": 17, "1 eV": 20, "1.25 eV": 20, "1.5 eV": 17, "2 eV": 13, "3 eV": 9.5, "5 eV": 8.1}, "plasmonic_quality_−ε1/ε2_at_633_nm": 0.12, "colour_CIELAB": {"L*": 74, "a*": 2, "b*": 6, "C*": 6}, "sunlight_absorbed_by_an_opaque_piece_percent": 47, "daylight_through_a_10_nm_film_percent": 36, "width_of_hyperbolic_range_eV": 0.0, "absorption_of_a_small_sphere_in_water_um2_per_um3": {"400 to 700 nm": 22, "700 to 1350 nm": 7.7}, "mean_interband_ε2_from_800_to_2500_nm": 21}, "structure": {"cell": {"a": 3.442, "c": 10.514}, "sites": [["Sc", "1a", 0, 0, 0], ["Sc", "2g", 0, 0, 0.3203], ["Ag", "2h", 0.5, 0.5, 0.1633], ["In", "1d", 0.5, 0.5, 0.5]], "relaxed_in": "r²SCAN", "starting_structure": "a calculated one from the Alexandria database"}, "ground_state": {"method": "r²SCAN", "program": "dft", "energy_above_hull_meV_per_atom": 19, "magnetic_order": "none"}, "notes_on_the_results": {"notes": ["The free electrons' plasma energy is 4.07 eV (4.3 across c and 3.5 along c). The plasmon is given for light polarised across c, where the crystal conducts best. That polarisation's ε₁ first rises through zero at 2.77 eV, but with an ε₂ of 9.6 that is too damped to count as a plasmon. The lowest zero that is sharp, or has little loss, is the plasmon at 11.81 eV.", "Up to 8 eV, the mean ε₂ of the transitions between bands has a local peak of 9.4 at 6.3 eV. For light polarised across c, the ε₂ of the transitions between bands is already over 1 at 0.3 eV, the lowest energy that is looked at, so no onset is given. A clear window, in which it stays under 1 just above the plasmon, is looked for only where the plasmon lies under 5 eV.", "The absorption of a small sphere of it in water has no strong, clear peak between 0.5 and 5 eV, but rises to 57 μm² per μm³ by 5 eV. The sphere's plasmon needs ε₁ near −3.5 and a small ε₂.", "From 2.32 eV to 2.77 eV, ε₁ is negative for one polarisation and positive for another, and that is the widest of several such stretches. But to count as hyperbolic it has to be larger in size than ε₂ in both, and no such range is 0.05 eV wide. Within that stretch it comes nearest at 2.60 eV, where ε is −0.57 + 11i across c and 1.1 + 9.4i along c."]}, "run_times": {"this_property": ["r²SCAN single point with independent-particle optics (6 atoms, 486 k-points, 96 bands, k·p interpolation between the k-points): 60 s on 4 vCPUs (AMD EPYC)."]}}